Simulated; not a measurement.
{"material": "amorphous Si₇₀P₃₀ oxide", "family": "silicate glasses and oxynitrides", "design": {"base": "Si", "second": "P", "second_percent": 30, "third": null, "third_percent": 0, "fourth": null, "fourth_percent": 0, "nitrogen": 0}, "nominal_atomic_percent": {"O": 68.25, "P": 9.52, "Si": 22.22}, "method": "One cell of this glass, which learned potentials quenched from the melt and DFT then relaxed. One cell's values scatter about the glass's. Springs kept the hot anions from pairing. So fast a quench leaves more disorder than a real glass has, and the composition may really crystallise or unmix. VASP then calculated the cells in r²SCAN+rVV10 at one k-point, without spin. A cell counts as relaxed if no force is over 0.15 eV/Å. A learned potential proposes how the ions follow a strain or a field, and directions in which it slides are pinned. That can leave one cell's modulus a fifth too high. The moduli are Voigt's averages, an upper bound. Neighbours are counted within 1.32 times the cation's usual distance to its three nearest anions, and their means are over the cations. The mean bond length averages each kind of bond's median. The formation energy is from the elements' crystals and molecules, whose runs had their own cutoff and k-meshes, with no correction. The electrons' responses are plain r²SCAN's. The spectrum is of independent electrons on a finer mesh, with the empty bands raised by HSE06's shift. Tauc's line is fitted where α is 30,000 to 200,000 per cm, and no gap is given where it ends well below the cells' lowest transitions. The index is at 633 nm, from ε∞ in a finite field, with that spectrum's dispersion.", "check_against_measurements": {"summary": "Against measurements on dense films and bulk glasses of oxides and oxynitrides, this method's mean error, and its root-mean-square error in a change, were: density 1% low and 5% (45 cases); Young's modulus 18% low and 21% (29 cases); index 1% high and 3% (34 cases); dielectric constant κ 3% low and 37% (76 cases); Tauc gap 13% low and 23% (31 cases, and 1 with no value). Over amorphous materials of all sorts, they were 1% high and 2% for 50 bond lengths, and 1% high and 13% for 53 coordination numbers. No formation energy or thermal conductivity was compared.", "properties": {"density": {"bar": "met", "least_change_taken_as_resolved": "12%"}, "Young's modulus": {"bar": "missed, with an error in a change of 21% (23% among films), against a bar of 11% and 64% for predicting no change", "least_change_taken_as_resolved": "26%"}, "refractive index": {"bar": "missed, with an error in a change of 4.1% among films, against a bar of 3.5% and 19% for predicting no change", "least_change_taken_as_resolved": "7%"}, "dielectric constant κ": {"bar": "missed, with an error in a change of 37% (45% among films), against a bar of 15% and 90% for predicting no change", "least_change_taken_as_resolved": "57%"}, "Tauc gap": {"bar": "missed, with an error in a change of 23%, against a bar of 9% and 39% for predicting no change", "least_change_taken_as_resolved": "26%"}, "mean bond length": {"bar": "missed, with an error in a change of 2.7% among films, against a bar of 2% and 22% for predicting no change", "least_change_taken_as_resolved": "4%"}, "mean coordination number": {"bar": "missed, with an error in a change of 13% (15% among films), against a bar of 10% and 69% for predicting no change", "least_change_taken_as_resolved": "17%"}}}, "atoms_in_the_cell": {"O": 69, "P": 10, "Si": 22}, "density_g_per_cm3": 2.384, "youngs_modulus_gpa": 73.764, "mean_coordination": 4.062, "mean_bond_length_angstrom": 1.6, "formation_energy_ev_per_atom": -2.702, "static_dielectric_constant": 4.271, "refractive_index": 1.497, "tauc_gap_ev": 7.851, "bulk_modulus_gpa": 44.383, "shear_modulus_gpa": 30.157, "electronic_dielectric_constant": 2.217, "hse06_gap_between_levels_at_gamma_ev": 6.313, "failures": [], "structure_from_the_learned_potential": {"cubic_cell_side_angstrom": 11.157, "positions_angstrom": {"O": [[4.249, 4.727, 7.301], [7.459, 8.392, 5.034], [8.328, 5.62, 8.334], [5.36, 11.11, 5.637], [2.055, 9.008, 1.871], [2.232, 6.748, 3.152], [9.85, 9.084, 4.929], [8.909, 10.355, 7.506], [8.573, 9.211, 2.833], [4.602, 0.008, 8.067], [6.963, 2.796, 11.153], [9.531, 0.95, 0.359], [10.938, 5.177, 7.343], [2.789, 4.519, 10.787], [7.932, 3.962, 3.964], [7.469, 9.014, 0.438], [4.339, 2.642, 0.691], [2.124, 0.035, 9.065], [7.972, 7.959, 9.261], [0.228, 7.009, 5.583], [2.752, 2.661, 5.575], [1.246, 0.2, 2.376], [0.774, 7.134, 0.778], [2.605, 10.698, 6.497], [10.273, 6.86, 9.83], [0.44, 0.579, 5.225], [5.982, 10.799, 2.974], [1.605, 2.34, 8.041], [8.219, 5.176, 0.021], [1.574, 9.618, 4.25], [6.476, 3.939, 8.276], [4.851, 7.388, 7.351], [5.524, 8.606, 9.724], [8.104, 10.867, 4.553], [9.83, 2.449, 5.188], [5.548, 4.163, 4.818], [5.051, 2.172, 6.903], [2.927, 4.301, 3.617], [6.546, 5.779, 6.55], [8.234, 3.906, 6.572], [4.977, 8.705, 1.691], [9.66, 7.693, 7.348], [5.076, 8.429, 4.001], [10.605, 5.015, 0.57], [4.227, 2.904, 9.267], [1.358, 4.845, 5.366], [6.052, 3.56, 2.409], [10.219, 1.298, 2.938], [3.977, 6.515, 9.564], [3.504, 10.579, 3.1], [6.896, 0.772, 7.485], [7.276, 10.504, 9.482], [2.082, 1.991, 10.543], [3.302, 6.844, 0.804], [5.265, 5.014, 0.266], [7.04, 7.167, 2.307], [0.479, 9.403, 6.637], [3.227, 8.959, 8.557], [3.878, 6.257, 5.264], [9.242, 3.279, 1.547], [7.788, 1.133, 2.273], [6.556, 1.946, 4.328], [9.438, 7.42, 1.157], [0.007, 1.075, 9.568], [4.762, 6.074, 2.845], [8.675, 1.289, 8.954], [0.893, 2.892, 3.864], [10.048, 5.068, 4.956], [9.723, 3.269, 10.239]], "P": [[8.027, 0.037, 8.303], [0.055, 5.498, 5.947], [5.43, 0.664, 6.905], [2.007, 10.216, 2.85], [7.382, 4.845, 7.436], [8.391, 9.312, 4.402], [6.421, 3.454, 3.877], [1.464, 1.459, 9.191], [9.279, 4.2, 0.281], [2.054, 3.55, 4.675]], "Si": [[9.752, 1.654, 10.095], [7.046, 8.985, 10.047], [10.509, 6.619, 0.266], [5.51, 7.484, 2.694], [1.264, 10.424, 5.652], [5.788, 3.477, 0.74], [9.137, 7.025, 8.707], [3.456, 5.85, 3.763], [10.976, 1.711, 4.276], [10.554, 8.311, 6.188], [7.083, 0.585, 3.595], [4.908, 3.417, 7.938], [4.854, 6.009, 6.515], [9.191, 1.654, 1.764], [3.111, 10.463, 8.008], [4.403, 7.87, 8.821], [4.85, 9.707, 3.003], [8.124, 8.168, 1.646], [2.072, 7.391, 1.664], [3.877, 5.718, 10.966], [3.352, 3.006, 10.641], [9.025, 3.819, 5.145]]}}, "structure_relaxed_by_dft": {"cubic_cell_side_angstrom": 11.227, "positions_angstrom": {"O": [[4.343, 4.839, 7.381], [7.381, 8.352, 5.063], [8.45, 5.727, 8.315], [5.668, 0.045, 5.848], [1.543, 8.78, 1.927], [2.158, 6.666, 3.27], [9.784, 9.051, 5.039], [8.499, 10.228, 7.351], [8.565, 9.127, 2.911], [4.561, 0.209, 8.136], [7.189, 3.542, 11.219], [9.722, 0.946, 0.306], [11.034, 5.193, 7.365], [2.935, 4.569, 10.788], [8.093, 3.99, 3.987], [7.565, 8.903, 0.493], [4.656, 2.878, 0.664], [2.03, 0.173, 8.986], [8.068, 7.989, 9.334], [0.263, 7.073, 5.661], [2.73, 2.65, 5.677], [0.979, 11.206, 2.319], [0.541, 6.52, 0.984], [2.638, 10.793, 6.473], [10.331, 6.781, 10.011], [0.466, 0.58, 5.173], [5.759, 10.947, 3.0], [1.984, 2.635, 8.26], [8.448, 5.521, 0.042], [1.634, 9.656, 4.255], [6.615, 4.068, 8.292], [4.874, 7.501, 7.447], [5.633, 8.747, 9.753], [8.031, 10.819, 4.517], [9.977, 2.513, 5.281], [5.71, 4.113, 4.857], [5.212, 2.292, 6.944], [3.024, 4.285, 3.747], [6.607, 5.895, 6.583], [8.326, 4.036, 6.562], [5.077, 8.679, 1.556], [9.893, 7.794, 7.543], [4.973, 8.518, 3.89], [10.407, 4.544, 0.462], [4.534, 3.01, 9.36], [1.41, 4.887, 5.418], [6.247, 3.812, 2.421], [10.223, 1.42, 2.982], [3.924, 6.774, 9.697], [3.309, 10.4, 2.637], [6.914, 0.924, 7.944], [7.511, 10.538, 9.709], [2.477, 1.934, 10.649], [3.076, 6.89, 0.87], [5.272, 5.392, 0.343], [7.031, 7.104, 2.378], [0.465, 9.527, 6.61], [3.304, 9.187, 8.608], [3.974, 6.314, 5.312], [8.914, 3.113, 1.511], [7.893, 0.741, 2.128], [6.725, 1.953, 4.09], [9.526, 7.299, 1.366], [0.217, 1.603, 9.747], [4.71, 6.11, 2.857], [9.166, 0.897, 8.868], [0.942, 2.924, 3.907], [10.193, 5.134, 4.965], [9.242, 3.145, 10.129]], "P": [[8.068, 11.147, 8.387], [0.106, 5.554, 5.988], [5.572, 0.791, 7.087], [1.785, 10.074, 2.738], [7.493, 4.976, 7.435], [8.338, 9.264, 4.462], [6.595, 3.497, 3.876], [1.683, 1.672, 9.306], [8.835, 4.025, 0.188], [2.088, 3.562, 4.762]], "Si": [[9.885, 1.666, 10.103], [7.168, 8.993, 10.17], [10.237, 6.192, 0.351], [5.499, 7.498, 2.668], [1.298, 10.503, 5.62], [5.89, 3.943, 0.828], [9.282, 7.074, 8.844], [3.457, 5.875, 3.843], [11.055, 1.762, 4.295], [10.63, 8.373, 6.263], [7.078, 0.467, 3.492], [5.056, 3.537, 7.97], [4.92, 6.14, 6.595], [9.228, 1.537, 1.733], [3.114, 10.666, 8.009], [4.444, 8.064, 8.897], [4.761, 9.727, 2.799], [8.186, 8.053, 1.729], [1.753, 7.157, 1.754], [3.801, 5.921, 11.054], [3.608, 3.104, 10.681], [9.174, 3.886, 5.18]]}}, "run_times": ["melt and quench on the learned potential PET-MAD-S 1.6 (with VASP's single points, to correct its pressure), 6 runs (101 to 104 atoms): 3,618 to 8,738 s each on 4 vCPUs (AMD EPYC, Intel Xeon).", "r²SCAN+rVV10 relaxation in VASP, 6 runs (101 to 104 atoms): 290 to 965 s each on 16 vCPUs (AMD EPYC, Intel Xeon).", "r²SCAN response to a field in VASP, 4 runs (101 to 104 atoms): 1,064 to 1,726 s each on 16 vCPUs (AMD EPYC, Intel Xeon).", "r²SCAN response to a field in VASP (again, by damped steps, as the Born charges had missed their sum rule), 2 runs (101 to 104 atoms): 2,290 to 2,429 s each on 16 vCPUs (AMD EPYC).", "r²SCAN+rVV10 force constants in VASP, 4 runs (101 to 104 atoms): 451 to 688 s each on 16 vCPUs (AMD EPYC).", "r²SCAN+rVV10 elastic constants in VASP, 5 runs (101 to 104 atoms): 725 to 1,408 s each on 16 vCPUs (AMD EPYC, Intel Xeon).", "HSE06 levels in VASP, 4 runs (101 to 104 atoms): 146 to 244 s each on 16 vCPUs (AMD EPYC, Intel Xeon).", "r²SCAN optical spectrum in VASP, 4 runs (101 to 104 atoms): 413 to 1,390 s each on 16 vCPUs (AMD EPYC).", "r²SCAN+rVV10 elastic constants in VASP, with no result: 1,233 s on 16 vCPUs (AMD EPYC)."]}